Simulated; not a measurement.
{"formula": "Na2Ag3F8", "space_group": "P-1", "property": "altermagnetism and spin splitting", "method": {"name": "r²SCAN", "program": "dft", "known_error": "Its classing of a given order agreed with a second analysis for all 137 antiferromagnets in our tests, so it is as sure as the calculated order and structure."}, "notes": ["These values belong to the calculated collinear order, which may well not be the real one, and another order would have others.", "The remaining notes are on the crystal's structure and ground state.", "r²SCAN can choose the wrong magnetic order, or give one to a crystal that really has none."], "caution": "The crystal's structure or ground state is in some doubt; see the notes after the results.", "values": {"is_altermagnet": false, "largest_spin_moment_within_a_sphere_μB": 0.56}, "structure": {"cell": {"a": 5.767, "b": 6.497, "c": 6.509, "alpha": 61.89, "beta": 69.58, "gamma": 72.89}, "sites": [["Na", "2i", 0.1435, 0.3024, 0.2676], ["Ag", "1a", 0, 0, 0], ["Ag", "2i", 0.4718, 0.7557, 0.2706], ["F", "2i", 0.0664, 0.8993, 0.3354], ["F", "2i", 0.1094, 0.3274, 0.8972], ["F", "2i", 0.3915, 0.4322, 0.3698], ["F", "2i", 0.4698, 0.9076, 0.8413]], "relaxed_in": "r²SCAN", "starting_structure": "a calculated one from the Alexandria database"}, "ground_state": {"method": "r²SCAN", "program": "dft", "energy_above_hull_meV_per_atom": 57, "magnetic_order": "antiferromagnetic", "kind_of_order_is_decided_in_this_method": false}, "notes_on_the_results": {"notes": ["In the calculated order, spins are parallel out to 3.28 Å, and opposed in all of the Ag1–Ag2 pairs at 3.35 Å and in none at 3.37 Å. An element's sites are numbered as they come in the structure. The real crystal's pattern can be another.", "It isn't an altermagnet, since a translation takes one spin's atoms to the other's, which makes the two spins' bands the same at every k-point. None of the orders that were searched is one.", "The remaining notes are on the crystal's structure and ground state.", "The crystal's relaxation began in space group C2/m with 13 atoms in the primitive cell, and didn't keep that symmetry.", "The magnetic order is undecided, since the lowest states are too close to rank with confidence.", "The gap depends on the order: in r²SCAN and on the same k-points, another state, with a net moment of 3.0 μB per formula unit, has a gap that is 0.13 eV narrower.", "Without a U, the gap in r²SCAN of a compound with moments on an open d shell can be several times too narrow."]}}